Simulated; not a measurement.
{"step": "SiBr2Cl* → SiBrCl* + Br*", "face": "NbSi₂(10-12)", "about": "Part of a network of reactions for the thermal atomic layer deposition of NbSi2 on itself. The slab was cut from the crystal at rev-vdW-DF2's lattice (a = 4.810, c = 6.607 Å), and is 7.6 Å thick, with its lowest 52% of atoms held and Si outermost. In rev-vdW-DF2 it had the lowest surface energy, by only 1 to 3%, of 24 endings of 6 low-index faces that aren't polar, each in its smallest cell, at chemical potentials midway between those of the film's equilibria with its two neighbouring solids. In rev-vdW-DF2's tests of this slab with Cl, CO and an adatom, a finer k-mesh than the energies' moved an energy of adsorption by up to 0.006 eV (0.5%), a wider cell (where the site was the same) by 0.01 eV (1.0%), and more held layers by 0.03 eV (2.5%), where the percentages are of those energies' mean size.", "method": "Plane-wave PAW DFT in our DFT code. rev-vdW-DF2 made the structures and vibrations, from starts that learned potentials proposed, and r²SCAN+rVV10, optB88-vdW and RPBE are single points on those structures. optB88-vdW is close kin to rev-vdW-DF2, so their agreement shows little, and RPBE has no dispersion, so it binds large fragments too weakly. A star marks what is adsorbed. Each fragment is alone in its cell on a clean face, where a film that grows is crowded and rough. Energies are electronic, with no zero-point energy unless they say so. The slab is Nb27Si60, with its lowest 45 atoms held, in a cell of 1.53 nm² by 25 Å, with a dipole correction. Its k-mesh is 2×2 shifted for structures and 3×3 shifted for energies, which are extrapolated from a Gaussian smearing of 0.2 eV. Each energy had a search for lower electronic states. rev-vdW-DF2's also tested for a magnet, and the other methods have spin only where it found one. Wavenumbers are with the slab held still, so by the reduced mass the stretch of a bond to one of its atoms is too low, by up to about half where that atom is much the lighter. Reactants and products are each at their lowest found, and apart, from runs that aren't among those timed here. Atoms count as bonded within 1.22 times the sum of their covalent radii plus 0.1 Å, and hollows of different stacking aren't told apart.", "search": "The learned potential PET-MAD began 18 scans and 40 guesses with the bonds half made, and refined the lowest, which it also tried at 24 other places. Another learned potential climbed from 32 copies of the lowest tops. DFT tried 4 of the lowest paths, and a lower one may exist. Moves between sites and conformers are taken to be faster than the step. One calculator jumped between all these structures, which is the likely cause of any warning on its trajectory's energy.", "known_errors": ["Against 15 barriers of small molecules on Ru, Rh, Ir and NiAl, derived from measurements (three are those of functionals that match molecular beams, one of them RPBE), the mean absolute error was 0.41 eV (46% of the mean size) in rev-vdW-DF2, 0.50 (55%) in r²SCAN+rVV10, 0.35 (39%) in optB88-vdW and 0.16 (18%) in RPBE. On average rev-vdW-DF2 put the 7 from the gas 0.56 eV (77%) too low, the 5 splittings on the surface 0.29 eV (31%) too low and the 3 recombinations 0.28 eV (22%) too high. In rev-vdW-DF2, 29 differences between them of over 0.2 eV (0.87 on average) were 58% off, and 86% had the right sign. So rev-vdW-DF2 missed our pass mark (0.2 eV and 25%, with differences under 50% off and 85% right in sign). RPBE met it. Trends between faces are barely tested. No measured case had a halogen, a precursor or a large ligand, or was on Mo or a silicide.", "A random 162 steps were searched again on PET-MAD alone, about three times as hard and from another seed. In rev-vdW-DF2 its top was over 0.1 eV lower (about 14% of a typical barrier) in 24, and that much higher in 11. Only 10 of the lower ones were converged saddles that lead to the products, and those were at most 0.5 eV lower.", "As a test of the program alone, VASP made r²SCAN+rVV10 single points on the same structures for 1099 steps of smaller fragments without spin. Its barriers differed from our DFT code's by a mean 0.004 eV (0.6% of their mean size), and by at most 0.03."], "outcome": "The top is a saddle that was converged on DFT's forces, with a negative curvature along its mode. DFT relaxations from its two sides gave the structures before and after it. Those could stop at 0.05 eV/Å, so either may be a shelf and no true minimum.", "top_above_the_reactants_eV": {"rev-vdW-DF2": 0.16, "r²SCAN+rVV10": 0.17, "optB88-vdW": 0.16, "RPBE": 0.17, "range": "0.01 eV, 6% of their mean size (0.01 eV without RPBE)"}, "reaction_energy_eV": {"rev-vdW-DF2": -0.41, "r²SCAN+rVV10": -0.52, "optB88-vdW": -0.34, "RPBE": -0.34, "range": "0.18 eV, 45% of their mean size (0.18 eV without RPBE)", "signs": "agree"}, "rates": {"about": "By transition-state theory, at kT/h over the highest in free energy of the top and the two sides, with no tunnelling, diffusion or count of equivalent paths. Where two fragments meet, a constant is per site, and is to be multiplied by both coverages. The adsorbate's atoms vibrate harmonically on a rigid slab, with imaginary modes and those under 50 cm⁻¹ raised to that, which understates the entropy of what is loosely bound.", "°C": [200, 300, 400], "forward": {"rev-vdW-DF2_zero_point_change_to_the_top_eV": -0.01, "rev-vdW-DF2_prefactor_over_the_top_at_300_°C_per_s": "3.9e+12", "log10_rate_constant_per_s": {"rev-vdW-DF2": [11.0, 11.3, 11.5], "r²SCAN+rVV10": [10.9, 11.2, 11.4], "optB88-vdW": [11.0, 11.3, 11.5], "RPBE": [10.9, 11.2, 11.4], "range": [0.1, 0.1, 0.1], "range_without_RPBE": [0.1, 0.1, 0.1]}}, "backward": {"rev-vdW-DF2_zero_point_change_to_the_top_eV": -0.01, "rev-vdW-DF2_prefactor_over_the_top_at_300_°C_per_s": "3.1e+12", "log10_rate_constant_per_s": {"rev-vdW-DF2": [6.5, 7.6, 8.3], "r²SCAN+rVV10": [5.1, 6.4, 7.3], "optB88-vdW": [7.2, 8.1, 8.8], "RPBE": [7.1, 8.0, 8.7], "range": [2.1, 1.7, 1.5], "range_without_RPBE": [2.1, 1.7, 1.5]}}}, "in_rev-vdW-DF2": {"apart": {"SiBr2Cl*": "Si to 1 Nb; Br to 1 Nb", "Br*": "Br to 1 Nb and 1 Si", "SiBrCl*": "Si to 1 Nb and 1 Si; Br to 1 Nb"}, "along_the_path": {"before": {"eV_against_the_top_on_the_structures_mesh": -0.15, "parting_Si2–Br4_Å": 2.43, "bonded": "Si to 1 Nb; Br to 1 Nb"}, "top": {"eV_against_the_top_on_the_structures_mesh": 0.0, "parting_Si2–Br4_Å": 3.13, "bonded": "Si to 1 Nb; Br to 1 Nb and 1 Si"}, "after": {"eV_against_the_top_on_the_structures_mesh": -0.12, "parting_Si2–Br4_Å": 4.13, "bonded": "Si to 1 Nb and 1 Si; Br to 1 Nb and 1 Si"}}, "at_the_top": {"bonds_to_the_slab_Å": {"Si2–Nb(s)": [2.5], "Br4–Si(s)": [2.57], "Br4–Nb(s)": [2.86]}, "own_bonds_Å": {"Cl1–Si2": 2.09, "Si2–Br3": 2.26}, "bader_charge_e": -0.65, "bader_charges_e": {"Cl1": -0.72, "Si2": 1.22, "Br3": -0.62, "Br4": -0.52}, "work_function_eV": {"clean": 4.98, "with_it": 5.09}, "d_band_centre_of_the_bonded_atoms_when_clean_eV": 0.62, "largest_move_of_a_slab_atom_Å": 0.17, "wavenumbers_cm-1": "47i 28 30 44 67 89 109 121 155 193 403 495", "structure_Å": "Cl1 0.00 0.00 3.12; Si2 -1.16 -1.06 1.75; Br3 -2.11 -2.61 3.10; Br4 -3.31 1.21 1.56; Nb(s) -1.04 -1.07 -0.75; Nb(s) -2.46 1.85 -1.10; Si(s) -4.90 0.74 -0.40"}}, "run_times": ["a search for a fragment's poses with the learned potential PET-MAD (91 atoms): 465 s on 16 vCPUs (AMD EPYC).", "a search for a step's saddles with the learned potential PET-MAD (91 atoms): 499 s on 16 vCPUs (AMD EPYC).", "rev-vdW-DF2 search for a saddle and its ends in our DFT code, with the learned potential PET-MAD choosing the steps, 2 runs (91 atoms): 340 to 1,347 s each on 16 vCPUs (Intel Xeon).", "rev-vdW-DF2 relaxation of a slab in our DFT code (87 atoms): 33 s on 16 vCPUs (AMD EPYC).", "rev-vdW-DF2 single point on a slab in our DFT code, with a search for lower electronic states, 3 runs (87 to 91 atoms): 16 to 585 s each on 16 vCPUs (AMD EPYC, Intel Xeon).", "r²SCAN+rVV10 single point on a slab in our DFT code, with a search for lower electronic states, 2 runs (87 to 91 atoms): 89 to 400 s each on 16 vCPUs (AMD EPYC, Intel Xeon).", "optB88-vdW single point on a slab in our DFT code, with a search for lower electronic states, 2 runs (87 to 91 atoms): 48 to 62 s each on 16 vCPUs (AMD EPYC, Intel Xeon).", "RPBE single point on a slab in our DFT code, with a search for lower electronic states, 2 runs (87 to 91 atoms): 24 to 89 s each on 16 vCPUs (AMD EPYC, Intel Xeon).", "searches for saddles and their ends with a learned potential, and not DFT (91 atoms): 23 s on one shared H100.", "rev-vdW-DF2 force constants of an adsorbate by finite differences in our DFT code (91 atoms): 785 s on 16 vCPUs (Intel Xeon)."]}